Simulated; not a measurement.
{"formula": "Ag6InGa8", "space_group": "R-3", "property": "Bader charges", "method": {"name": "r²SCAN, with Bader's analysis of the density", "program": "our DFT code", "known_error": "In our tests on over 100 crystals, our DFT code's and VASP's mean charges of an element differed by 0.01 e in the median, and by about 0.3 e at most, in perchlorates, where our DFT code's match a calculation with all the electrons."}, "notes": ["A Bader charge is not an oxidation state: in a salt it's usually smaller, and in an alloy it also counts how the atoms share the space.", "Our own script averages the atoms' charges, and gives any maximum of the density on a bond between two like atoms of a non-metal or metalloid to those atoms.", "Electrons between the atoms, as in an electride, count as an atom's unless the density has a maximum there."], "structure": {"cell": {"a": 7.687, "c": 16.113}, "sites": [["Ag", "18f", 0.0431, 0.2392, 0.6418], ["In", "3a", 0, 0, 0], ["Ga", "6c", 0, 0, 0.2243], ["Ga", "18f", 0.0032, 0.6632, 0.1918]], "relaxed_in": "r²SCAN", "starting_structure": "a calculated one from the Alexandria database"}, "values": {"mean_charges_e": {"Ag": -0.15, "In": 0.44, "Ga": 0.06}, "mean_basin_volumes_Å3": {"Ag": 19.0, "In": 21.7, "Ga": 17.4}}, "ground_state": {"method": "r²SCAN", "program": "our DFT code", "energy_above_hull_meV_per_atom": 66, "magnetic_order": "none"}, "run_times": {"this_property": ["Our DFT code, r²SCAN single point with Bader charges (15 atoms, 324 k-points): 18 s on 16 vCPUs (AMD EPYC)."]}}